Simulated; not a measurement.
{"material": "amorphous SiO₂/largely crystalline HfO₂ with an oxide layer of 75% La and 25% Mg", "family": "dipole layers between amorphous silica and largely crystalline hafnia", "design": {"dopant": "La", "codopant": "Mg", "share": 25}, "added_cations_1e14_per_cm2": {"La": 5.44, "Mg": 1.81}, "method": "Learned potentials made this structure. NEP89 quenched the two films, and PET-MAD relaxed them, and then, with every mass set to 25 u, melted the middle of the stack at 5000 K, held it at 3200 K for 4.5 ps, cooled it to 1400 K in 9 ps and then to 100 K, and relaxed it. r²SCAN at 500 eV (PAW, Γ point, dipole correction) then relaxed it for up to 12 steps, towards 0.12 eV/Å. Atoms tagged 0 stayed where the potentials put them, and those tagged 2 moved as one body. The undoped stacks' and crystalline oxides' values were calculated beforehand in the DFT code, with the same PAW files. A threshold shift is the vacuum step of a blank, which is the same stack with a layer of HfO₂, less this stack's.", "check_against_measurements": "This method missed its check: for six elements, differences between mean shifts were 0.32 V off, where 0.25 was allowed and predicting no change gives 0.44. That supports a large change's direction, and not its size. The other quantities are unchecked.", "limits": "There is no silicon channel, gate metal or fixed charge, and the layer was put at the interface by hand. The potentials have no explicit long-range electrostatics. PET-MAD's energies favour large dipoles more than r²SCAN's do, so it probably exaggerates differences between layers. The slab's free faces can set its gap. The melt's height is fixed by an assumed volume for each oxide, which the added thickness mostly repeats.", "note": "This is one small glass. Its step scatters from glass to glass by 0.6 to 1.2 V, depending on the layer, so only the mean of many is a prediction. A state's shares are as the DFT code divides it among the atoms, and another division would give other shares.", "zero_of_the_shifts": "The blank only adds HfO₂ to HfO₂, which should shift nothing, yet its vacuum step lies 0.26 ± 0.05 V from that of the stack with no layer, for an unknown cause. So the zero of these shifts is unsure by about that much, and those from the blank were mostly more negative than the measured ones.", "threshold_shift_of_all_cells_V": {"mean": -0.544, "standard_error": 0.069, "cells": 126, "mean_from_the_stack_with_no_layer": -0.279}, "r2SCAN": {"vacuum_step_hafnia_less_silica_eV": -0.942, "slab_gap_eV": 4.259, "highest_filled_state_shares": {"Si": 0.0, "O": 0.94, "Hf": 0.03, "La": 0.02, "Mg": 0.0}, "lowest_empty_state_shares": {"Si": 0.01, "O": 0.36, "Hf": 0.29, "La": 0.33, "Mg": 0.01}, "threshold_shift_V": -0.837, "largest_force_left_eV_per_angstrom": 0.057, "dopants": {"La": {"effective_coordination_number": 5.22, "oxygen_bond_angstrom": 2.407, "share_of_its_oxygens_on_Si": 0.61, "share_of_its_oxygens_on_Hf": 0.43}, "Mg": {"effective_coordination_number": 4.15, "oxygen_bond_angstrom": 2.013, "share_of_its_oxygens_on_Si": 0.25, "share_of_its_oxygens_on_Hf": 0.62}}, "Si_O_Si_bridges": 42, "oxygens_on_one_Si": 12, "O_O_bonds": 0}, "structure_from_the_learned_potentials": {"cell_angstrom": [10.5, 10.5, 29.0], "elements": "Si O O Si O O O O O O O O O O Si O O O O Si O Si O Si O O O Si O O Si O Si Si O O O O O Si O O Si Si Si Si Si O O O O O O Si Si O O O Si Si Si Si O O O O O O Si Si O O O O O Hf O O Hf Hf O O O Hf Hf O Hf O Hf O O Hf O O O O O O O O O O Hf Hf O Hf O Hf Hf Hf O O Hf O O O O O O O O Hf O O O O O O Hf O O Hf O Hf Hf O Hf O Hf Hf Hf O O O O O O O La Mg O O Mg O La La O La O O La O La", "tags": "0110000011001011011111110101001001100110111010111110011011000011000001101222211212122212221112222212212111211111211122111211212112221111222121221111111111111111111", "positions_angstrom": [[5.218, 5.362, 7.89], [4.339, 5.932, 14.207], [8.338, 3.815, 9.171], [4.324, 3.213, 6.001], [1.137, 1.319, 5.817], [6.629, 0.207, 6.02], [0.399, 10.289, 7.971], [4.559, 6.758, 7.331], [0.366, 4.411, 9.536], [4.513, 1.863, 11.854], [2.836, 3.386, 5.36], [2.194, 7.564, 6.547], [0.996, 8.399, 9.827], [7.838, 1.337, 8.137], [1.055, 2.935, 9.159], [8.924, 6.293, 9.919], [4.456, 1.588, 6.13], [8.991, 8.968, 9.603], [7.47, 8.116, 11.464], [9.985, 9.593, 15.193], [5.304, 5.261, 9.483], [4.324, 9.888, 9.338], [3.335, 0.42, 10.078], [7.624, 2.95, 11.923], [0.028, 6.51, 5.399], [0.901, 10.275, 14.806], [10.154, 7.907, 7.552], [1.091, 7.73, 11.346], [5.563, 3.87, 5.125], [4.366, 4.037, 7.424], [5.257, 1.994, 13.296], [4.326, 9.26, 6.179], [7.028, 4.199, 5.827], [9.402, 5.03, 9.021], [9.992, 7.772, 11.807], [3.38, 8.829, 8.543], [7.637, 2.713, 6.035], [5.247, 9.104, 10.418], [6.889, 1.98, 13.053], [1.472, 2.885, 6.096], [5.446, 6.684, 11.597], [5.537, 8.901, 13.088], [5.865, 8.237, 11.659], [0.607, 7.782, 6.229], [3.924, 4.581, 13.497], [0.201, 0.11, 6.35], [8.817, 7.763, 10.707], [4.054, 4.6, 11.85], [10.431, 8.545, 16.385], [6.63, 4.186, 11.512], [2.215, 0.991, 12.562], [1.792, 2.91, 7.687], [9.182, 0.542, 6.038], [5.379, 5.168, 11.094], [8.588, 2.207, 9.276], [9.522, 5.233, 7.448], [7.953, 1.89, 10.726], [2.057, 2.638, 10.44], [10.381, 8.952, 8.784], [7.81, 1.194, 6.535], [5.103, 0.162, 6.572], [3.623, 8.076, 7.118], [10.213, 1.991, 9.225], [2.066, 8.52, 12.313], [5.194, 0.178, 8.179], [0.514, 9.245, 5.515], [6.644, 5.122, 7.122], [0.252, 3.848, 5.623], [9.777, 5.136, 5.861], [2.994, 1.454, 11.276], [4.994, 0.868, 14.447], [8.309, 4.967, 5.139], [0.123, 9.778, 20.214], [5.375, 8.522, 22.05], [5.376, 5.803, 21.866], [1.879, 7.057, 23.447], [1.878, 5.804, 21.866], [5.187, 2.415, 18.388], [8.96, 5.815, 19.659], [5.373, 1.802, 23.439], [7.117, 9.831, 20.201], [3.624, 0.509, 23.804], [3.4, 9.885, 19.925], [7.124, 9.64, 22.336], [0.126, 4.394, 22.353], [1.873, 3.277, 22.057], [3.507, 9.129, 17.813], [7.122, 2.949, 23.873], [8.872, 1.802, 23.442], [8.875, 3.28, 22.06], [8.956, 3.458, 12.672], [3.653, 3.701, 18.424], [7.059, 7.952, 16.462], [7.124, 8.204, 23.869], [1.869, 0.553, 21.852], [8.879, 5.808, 21.872], [8.872, 0.555, 21.853], [1.877, 8.524, 22.049], [0.054, 7.134, 20.113], [0.123, 2.948, 23.875], [5.374, 0.551, 21.852], [9.037, 4.187, 18.309], [3.625, 4.392, 22.346], [1.791, 0.547, 19.797], [0.234, 4.601, 20.202], [5.607, 6.102, 19.794], [3.627, 8.205, 23.868], [1.734, 6.063, 19.746], [7.038, 3.483, 17.957], [0.326, 3.281, 18.538], [5.012, 7.728, 18.63], [3.638, 5.078, 20.091], [5.376, 7.056, 23.448], [8.796, 9.567, 18.282], [2.111, 7.626, 18.548], [3.264, 0.313, 16.495], [7.122, 0.507, 23.808], [3.628, 5.76, 23.82], [7.523, 4.736, 16.229], [0.525, 2.531, 16.644], [2.35, 2.364, 19.115], [3.626, 9.64, 22.332], [7.097, 4.654, 20.098], [1.795, 4.777, 18.058], [7.126, 5.76, 23.826], [8.98, 0.379, 15.474], [8.876, 8.526, 22.058], [7.854, 1.908, 18.829], [8.767, 0.502, 19.752], [5.376, 3.276, 22.054], [0.133, 5.761, 23.829], [1.872, 1.802, 23.44], [5.378, 4.982, 18.108], [4.88, 1.517, 16.575], [6.836, 8.865, 18.424], [7.347, 7.132, 19.524], [0.127, 9.642, 22.334], [0.12, 0.507, 23.809], [8.878, 7.059, 23.454], [0.097, 8.481, 18.467], [7.125, 4.394, 22.351], [5.564, 10.154, 17.412], [3.623, 2.95, 23.869], [0.13, 8.205, 23.868], [10.46, 1.721, 19.654], [2.424, 4.108, 13.877], [4.963, 3.415, 13.994], [1.435, 6.159, 11.4], [0.726, 4.365, 12.332], [1.38, 0.764, 16.436], [3.506, 3.195, 16.492], [3.769, 8.18, 16.088], [1.678, 3.923, 15.706], [8.992, 8.612, 14.34], [3.03, 9.605, 13.946], [8.828, 2.862, 15.144], [6.78, 2.217, 16.296], [6.96, 9.7, 14.867], [9.552, 6.737, 17.949], [10.427, 4.659, 14.883], [5.267, 6.419, 16.148], [1.452, 10.082, 18.019], [9.145, 6.517, 15.746]]}, "structure_after_r2SCAN": {"cell_angstrom": [10.5, 10.5, 29.0], "elements": "Si O O Si O O O O O O O O O O Si O O O O Si O Si O Si O O O Si O O Si O Si Si O O O O O Si O O Si Si Si Si Si O O O O O O Si Si O O O Si Si Si Si O O O O O O Si Si O O O O O Hf O O Hf Hf O O O Hf Hf O Hf O Hf O O Hf O O O O O O O O O O Hf Hf O Hf O Hf Hf Hf O O Hf O O O O O O O O Hf O O O O O O Hf O O Hf O Hf Hf O Hf O Hf Hf Hf O O O O O O O La Mg O O Mg O La La O La O O La O La", "tags": "0110000011001011011111110101001001100110111010111110011011000011000001101222211212122212221112222212212111211111211122111211212112221111222121221111111111111111111", "positions_angstrom": [[5.218, 5.362, 7.89], [3.735, 6.105, 14.11], [8.268, 3.817, 9.148], [4.324, 3.213, 6.001], [1.137, 1.319, 5.817], [6.629, 0.207, 6.02], [0.399, 10.289, 7.971], [4.559, 6.758, 7.331], [0.294, 4.448, 9.524], [4.476, 2.083, 11.634], [2.836, 3.386, 5.36], [2.194, 7.564, 6.547], [1.008, 8.519, 9.832], [7.838, 1.337, 8.137], [1.009, 2.985, 9.136], [8.817, 6.276, 9.884], [4.456, 1.588, 6.13], [8.992, 8.948, 9.613], [7.447, 8.109, 11.468], [9.747, 10.166, 14.918], [5.28, 5.379, 9.469], [4.309, 9.907, 9.329], [3.309, 0.458, 10.007], [7.476, 3.037, 11.845], [0.028, 6.51, 5.399], [0.65, 10.854, 14.554], [10.154, 7.907, 7.552], [1.126, 7.798, 11.296], [5.563, 3.87, 5.125], [4.366, 4.037, 7.424], [5.036, 2.257, 13.138], [4.326, 9.26, 6.179], [7.028, 4.199, 5.827], [9.33, 5.023, 8.998], [9.995, 7.569, 11.746], [3.38, 8.829, 8.543], [7.637, 2.713, 6.035], [5.235, 9.157, 10.434], [6.686, 2.177, 13.022], [1.472, 2.885, 6.096], [5.394, 6.747, 11.664], [5.514, 8.958, 13.113], [5.84, 8.296, 11.683], [0.607, 7.782, 6.229], [3.536, 4.746, 13.322], [0.201, 0.11, 6.35], [8.774, 7.738, 10.687], [3.881, 4.742, 11.717], [10.136, 9.092, 16.105], [6.49, 4.265, 11.45], [2.241, 1.122, 12.426], [1.792, 2.91, 7.687], [9.182, 0.542, 6.038], [5.256, 5.269, 11.069], [8.548, 2.216, 9.281], [9.522, 5.233, 7.448], [7.856, 1.922, 10.717], [2.065, 2.719, 10.319], [10.381, 8.952, 8.784], [7.81, 1.194, 6.535], [5.103, 0.162, 6.572], [3.623, 8.076, 7.118], [10.173, 2.028, 9.219], [1.868, 8.647, 12.385], [5.194, 0.178, 8.179], [0.514, 9.245, 5.515], [6.644, 5.122, 7.122], [0.252, 3.848, 5.623], [9.777, 5.136, 5.861], [2.971, 1.58, 11.123], [4.714, 1.137, 14.265], [8.309, 4.967, 5.139], [-0.296, 10.392, 19.916], [4.947, 9.151, 21.738], [4.948, 6.432, 21.554], [1.451, 7.687, 23.136], [1.45, 6.433, 21.554], [4.791, 3.019, 18.108], [8.55, 6.418, 19.34], [4.945, 2.431, 23.127], [6.717, 10.444, 19.9], [3.196, 1.138, 23.492], [2.982, 10.501, 19.649], [6.696, 10.269, 22.024], [-0.302, 5.024, 22.041], [1.445, 3.906, 21.745], [3.13, 9.692, 17.613], [6.694, 3.579, 23.561], [8.444, 2.432, 23.13], [8.447, 3.91, 21.749], [8.78, 3.612, 12.578], [3.252, 4.289, 18.115], [6.746, 8.525, 16.217], [6.696, 8.833, 23.558], [1.441, 1.183, 21.54], [8.451, 6.438, 21.56], [8.444, 1.184, 21.541], [1.449, 9.154, 21.737], [-0.36, 7.735, 19.811], [-0.305, 3.578, 23.563], [4.946, 1.181, 21.54], [8.652, 4.782, 17.96], [3.197, 5.021, 22.034], [1.36, 1.167, 19.496], [-0.181, 5.209, 19.89], [5.183, 6.696, 19.487], [3.199, 8.835, 23.556], [1.324, 6.66, 19.441], [6.629, 4.116, 17.671], [-0.066, 3.89, 18.249], [4.618, 8.36, 18.436], [3.221, 5.67, 19.794], [4.948, 7.685, 23.136], [8.406, 10.186, 17.979], [1.707, 8.238, 18.289], [2.926, 0.84, 16.28], [6.694, 1.137, 23.497], [3.2, 6.39, 23.509], [7.105, 5.366, 15.928], [0.144, 3.128, 16.36], [1.934, 2.983, 18.841], [3.198, 10.27, 22.02], [6.678, 5.244, 19.767], [1.4, 5.382, 17.742], [6.698, 6.39, 23.514], [8.761, 0.946, 15.274], [8.448, 9.156, 21.746], [7.446, 2.544, 18.554], [8.351, 1.122, 19.44], [4.948, 3.906, 21.742], [-0.295, 6.391, 23.517], [1.444, 2.431, 23.128], [4.946, 5.603, 17.772], [4.534, 2.057, 16.329], [6.463, 9.431, 18.159], [6.942, 7.713, 19.256], [-0.301, 10.272, 22.022], [-0.308, 1.137, 23.497], [8.45, 7.688, 23.142], [-0.306, 9.093, 18.186], [6.697, 5.024, 22.039], [5.232, 10.739, 17.159], [3.195, 3.579, 23.558], [-0.298, 8.834, 23.556], [10.047, 2.333, 19.35], [2.039, 4.193, 13.589], [4.632, 3.636, 13.868], [1.645, 6.3, 11.196], [0.33, 4.893, 12.245], [1.079, 1.404, 16.154], [3.081, 3.688, 16.229], [3.414, 8.652, 15.927], [1.349, 4.514, 15.449], [8.774, 9.22, 14.012], [2.769, 9.937, 13.92], [8.528, 3.379, 15.014], [6.428, 2.786, 16.041], [6.742, 10.292, 14.69], [9.13, 7.357, 17.657], [10.126, 5.277, 14.6], [4.983, 6.951, 15.753], [1.044, 10.701, 17.738], [8.806, 7.12, 15.436]]}, "run_times": ["melt and quench of 2 cells with the learned potential PET-MAD, 64 runs (163 atoms): 2,056 to 5,463 s each on 4 vCPUs (AMD EPYC, Intel Xeon).", "r²SCAN relaxation, 126 runs (163 atoms): 130 to 1,142 s each on 16 vCPUs (AMD EPYC, Intel Xeon).", "HSE06 single point, 4 runs (163 atoms): 418 to 1,018 s each on 16 vCPUs (AMD EPYC, Intel Xeon)."]}